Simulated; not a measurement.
{"formula": "Ge2SbSe3", "space_group": "P2_1/m", "property": "lattice thermal conductivity", "of": {"temperature_K": 600}, "method": {"name": "the phonons' Boltzmann equation with three-phonon, four-phonon and isotope scattering but none by electrons, and wave-like tunnelling between branches, on forces from r²SCAN+rVV10", "program": "The DFT code, phono3py 4.13 and FourPhonon 1.3, with our own scripts for the force constants", "known_error": "In our test on six metals, against the lattice's part in published calculations that have the electrons' scattering, three came within 15% and three were about 2 to 4 times too high, and four carbides and nitrides that we checked for their high values were 4 to 9 times too high."}, "notes": ["The crystal is taken as perfectly ordered, and any mixing of its elements on one kind of site, as in a solid solution, would usually lower the conductivity, and greatly if their masses differ widely.", "The conductivity is a mean over directions, for the perfect lattice as it is at 0 K, whether or not that survives to this temperature.", "The force constants were fitted to the forces in 118 randomly displaced supercells, without the long-range forces of Born charges, which need a gap.", "The strongest bonds set the cubic forces' share, which says little of a loosely held atom.", "The carriers' medians are weighted by the heat that each mode carries, and that of the free path needn't be the product of the other two. These medians follow whichever modes still carry the heat, so more scattering can raise them.", "Branches are counted from the lowest at each wavevector.", "The phonons' mesh has 595 wavevectors, and a listed mode's share of the heat is that of all its equivalent wavevectors together. The modes nearest Γ also stand for the longer waves that the mesh misses, so their shares, and those of the lowest frequencies, depend on the mesh. The four-phonon rates are sampled at random, so the lifetime and share of a mode that is scattered mostly that way can be far off.", "Tunnelling between branches is in the conductivity, and is left out of the shares of the heat and of the medians.", "An element's sites are numbered in the order in which the structure lists them.", "The heat capacity and the diffusivity too are the vibrations' alone.", "The supercells' electrons are smeared by 0.2 eV, which weakens any anomaly that comes from the Fermi surface.", "Wavevectors q are in the reciprocal axes of the conventional cell.", "The values leave out spin–orbit coupling."], "caution": "Some of these results are doubtful; see the notes after them.", "values": {"conductivity_W_per_m_K": 0.85, "conductivity_by_axis_W_per_m_K": {"a": null, "b": 1.8, "c": null}, "principal_conductivities_W_per_m_K": [null, null, 1.8], "isotopically_pure_conductivity_W_per_m_K": 0.86, "conductivity_in_100_nm_grains_W_per_m_K": 0.75, "frequency_below_which_heat_is_carried_in_100_nm_grains_cm-1": {"50%": 42, "90%": 96}, "percent_of_heat_by_the_lowest_three_branches_in_100_nm_grains": 50, "lattice_thermal_diffusivity_mm2_per_s": 0.54, "isochoric_heat_capacity_MJ_per_m3_K": 1.58, "heat_carriers": {"median_free_path_nm": 7.5, "median_speed_km_per_s": 1.7, "median_lifetime_ps": 3.7, "percent_of_heat_capacity_that_carries_half_the_heat": 1.5}, "frequency_below_which_heat_is_carried_cm-1": {"50%": 34, "90%": 89}, "percent_of_heat_by_frequency_cm-1": {"0 to 20": 18, "20 to 40": 37, "40 to 60": 17, "60 to 80": 13, "80 to 100": 7, "100 to 120": 3, "over 120": 4}, "percent_of_heat_by_branch": {"1": 17, "2": 16, "3": 23, "4": 3, "5": 5, "6": 5, "7 to 36": 31}, "modes_that_carry_the_most_heat": [{"branch": 3, "at": "q = (0, 1/17, 0)", "equivalent_wavevectors": 2, "frequency_cm-1": 23, "speed_km_per_s": 4.2, "lifetime_ps": 26, "percent_of_heat": 4.7}, {"branch": 3, "at": "q = (0, 1/17, 1/5)", "equivalent_wavevectors": 4, "frequency_cm-1": 27, "speed_km_per_s": 3.8, "lifetime_ps": 12, "percent_of_heat": 3.8}, {"branch": 3, "at": "q = (1/7, 1/17, 0)", "equivalent_wavevectors": 4, "frequency_cm-1": 27, "speed_km_per_s": 3.7, "lifetime_ps": 11, "percent_of_heat": 3.1}, {"branch": 3, "at": "q = (1/7, 1/17, −1/5)", "equivalent_wavevectors": 4, "frequency_cm-1": 27, "speed_km_per_s": 3.1, "lifetime_ps": 11, "percent_of_heat": 2.0}, {"branch": 1, "at": "q = (0, 0, 1/5)", "equivalent_wavevectors": 2, "frequency_cm-1": 11, "speed_km_per_s": 1.9, "lifetime_ps": 32, "percent_of_heat": 1.6}, {"branch": 3, "at": "q = (1/7, 0, 0)", "equivalent_wavevectors": 2, "frequency_cm-1": 15, "speed_km_per_s": 2.4, "lifetime_ps": 20, "percent_of_heat": 1.4}, {"branch": 2, "at": "q = (1/7, 0, 0)", "equivalent_wavevectors": 2, "frequency_cm-1": 11, "speed_km_per_s": 2.0, "lifetime_ps": 24, "percent_of_heat": 1.2}, {"branch": 2, "at": "q = (0, 1/17, 0)", "equivalent_wavevectors": 2, "frequency_cm-1": 11, "speed_km_per_s": 2.1, "lifetime_ps": 25, "percent_of_heat": 1.2}], "heat_capacity_weighted_anharmonic_linewidth_percent_of_frequency": 6.9, "that_linewidth_without_four_phonon_scattering_percent": 4.0, "cubic_forces_at_classical_thermal_displacements_percent_of_harmonic": 29, "four_phonon_percent_of_heat_carrying_phonons_scattering": 21, "tunnelling_percent_of_conductivity": 16}, "structure": {"cell": {"a": 7.887, "b": 3.71, "c": 10.625, "beta": 90.06}, "sites": [["Ge", "2e", 0.0001, 0.25, 0.1406], ["Ge", "2e", 0.6417, 0.25, 0.4587], ["Sb", "2e", 0.7456, 0.25, 0.7156], ["Se", "2e", 0.1672, 0.25, 0.5924], ["Se", "2e", 0.1873, 0.25, 0.9474], ["Se", "2e", 0.4771, 0.25, 0.2287]], "relaxed_in": "r²SCAN+rVV10", "starting_structure": "a calculated one from the Alexandria database"}, "ground_state": {"method": "r²SCAN+rVV10", "program": "dft", "energy_above_hull_meV_per_atom": 93, "magnetic_order": "none"}, "notes_on_the_results": {"notes": ["The direction of the lowest principal value lies 45° from a.", "The lowest value by direction isn't settled, since much of it is tunnelling between modes, which this method overestimates across weakly bound layers or chains. So only the highest counts as a value. The middle principal value, 0.50, may be too high, since 25% of it is tunnelling between modes, which this method overestimates across weakly bound chains or molecules.", "In r²SCAN+rVV10 the crystal has no gap, or one of under 0.1 eV. Heat that electrons carry, which is most of a good metal's, is left out, and so is their scattering of phonons. In our test, InAs, InSb and black phosphorus, whose calculated gaps are under 0.1 eV, came within 13% of their measured conductivities. Cu, TiC and θ-TaN came within 15% of the lattice's part in published calculations that have that scattering, but W was 4 times as high. Al was about 2 to 3.5 times as high as published even without it. TiN, HfN, TaC and NbC, which were checked for their high values, were 4 to 9 times as high as published lattice parts.", "The conductivity would be 32% higher without four-phonon scattering, and 5% lower in the relaxation-time approximation.", "Our own correction for the longest sound waves, which phono3py's mesh samples poorly, gives 9% of the conductivity.", "The grains' walls are taken to scatter every phonon. The conductivity in grains includes 0.14 W/(m K) of tunnelling, which was calculated again with the walls' scattering added to the modes' widths.", "Tunnelling isn't calculated again for the mean values without four-phonon scattering and with one isotope of each element, but is held at 0.14 W/(m K).", "By the fitted force constants, the lowest optical mode at Γ is 35 cm⁻¹, with 48% of its kinetic energy on Sb and 43% on Se (24% on Se3 and 17% on Se1); and the lowest mode of the waves that double the cell, at q = (1/2, 0, 1/2), is 20 cm⁻¹, with 45% of its kinetic energy on Se (19% on Se2 and 18% on Se3), 33% on Ge (17% on Ge1 and 15% on Ge2) and 23% on Sb. Under 40 cm⁻¹ the fit can be off by tens of cm⁻¹, and can hide a weak instability. A mode can be low because its atoms are heavy, so these shares needn't show which atom is held most loosely.", "At 600 K its phonons are strongly damped. Heat then also shifts their frequencies, which is left out, and can change the value by a third or more.", "A separate calculation of its harmonic spectrum, by frozen waves, found no imaginary mode at its own wavevectors."]}, "run_times": {"this_property": ["Drawing of randomly displaced supercells: 1 s on 4 vCPUs (AMD EPYC).", "r²SCAN+rVV10 single point, 122 runs: from 19 s (36 atoms, 21 k-points) to 1.9 min (60 atoms, 40 k-points) on 16 vCPUs (AMD EPYC), summing to 85 min.", "phono3py and FourPhonon, phonon Boltzmann transport with three-phonon scattering and randomly sampled four-phonon processes, after a fit of force constants to given forces (12 atoms, 595 three-phonon q-points): 4.5 min on 16 vCPUs (AMD EPYC).", "Together these used 24 vCPU-hours."]}}